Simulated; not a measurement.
{"formula": "SiS2", "space_group": "Pna2_1", "property": "band gap under pressure", "method": {"name": "r²SCAN, from cells of slightly less and more volume with the shape and atoms relaxed, at 0 K", "program": "dft", "known_error": "In our tests of r²SCAN on nine mostly stiff crystals without moments, the gap's dE/d ln V was on average 1.0 eV from the measured one and its dE/dP 7 meV per GPa, though a soft crystal's error per GPa can be many times that."}, "notes": ["The remaining notes are on the crystal's structure and ground state.", "The gap in r²SCAN is typically 20 to 30% too narrow, by our tests."], "caution": "Some of these results are doubtful; see the notes after them.", "structure": {"cell": {"a": 5.886, "b": 7.792, "c": 5.796}, "sites": [["Si", "4a", 0.0685, 0.1247, 0], ["S", "4a", 0.0473, 0.1152, 0.3699], ["S", "4a", 0.0858, 0.6432, 0.385]], "relaxed_in": "r²SCAN", "starting_structure": "a calculated one from the Open Quantum Materials Database"}, "values": {"gap_slope_with_pressure_meV_per_GPa": -18.0, "gap_slope_with_log_volume_eV": 0.5, "least_direct_gap_slope_with_log_volume_eV": 0.76, "hydrostatic_bulk_modulus_GPa": 27.9}, "ground_state": {"method": "r²SCAN", "program": "dft", "energy_above_hull_meV_per_atom": 49, "band_gap_eV": 3.51, "magnetic_order": "none"}, "notes_on_the_results": {"notes": ["With 2% less and more volume (steps of 0.02 in ln V), and the shape and atoms relaxed, the pressure changes by +0.58 and −0.53 GPa, which is a bulk modulus of 27.9 GPa. Each 1% of volume changes a by 0.18%, b by 0.59% and c by 0.22%.", "The r²SCAN gap changes by −11 meV when squeezed and by +9 meV when stretched, so dE/d ln V is 0.50 eV and dE/dP is −18.0 meV per GPa.", "The least direct gap changes by −17 meV when squeezed and by +13 meV when stretched, so its dE/d ln V is 0.76 eV and its dE/dP is −27.2 meV per GPa.", "A slope of under 1 eV in the volume is within the method's error, so even its sign is unsure.", "The remaining notes are on the crystal's structure and ground state.", "The crystal lies 49 meV per atom above another structure of this formula, one built by analogy with a form of GeS₂, in space group P2_1/c, whose strongest bonds, judged by their lengths, form layers.", "Another structure of this formula, a measured one (COD 1010272) in space group Ibam, whose strongest bonds, judged by their lengths, form chains, lies 48 meV per atom below the crystal."]}, "run_times": {"this_property": ["r²SCAN relaxation in a fixed cell, 8 runs (12 atoms, 150 k-points): from 7 s (3 steps) to 17 s (1 step) on 16 vCPUs, summing to 87 s.", "r²SCAN single point with band energies, 3 runs (12 atoms, 36 k-points, bands at 51 k-points): 13 to 14 s each on 4 vCPUs (AMD EPYC), summing to 40 s.", "Together these used 26 vCPU-minutes."]}}